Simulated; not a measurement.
{"formula": "Li6CoCl8", "space_group": "Fm-3m", "property": "band gap and magnetic moments under pressure", "method": {"name": "r²SCAN+U (U = 2.3 eV on Co), from cells of slightly less and more volume with the shape and atoms relaxed, at 0 K", "program": "dft", "known_error": "In our tests of r²SCAN on nine mostly stiff crystals without moments, the gap's dE/d ln V was on average 1.0 eV from the measured one and its dE/dP 7 meV per GPa, though a soft crystal's error per GPa can be many times that, and those tests say nothing of a magnet's slopes."}, "notes": ["The remaining notes are on the crystal's structure and ground state.", "In our tests on five chlorides and bromides, the gap in r²SCAN with a U was up to 1.5 eV too narrow.", "r²SCAN+U can choose the wrong magnetic order, or give one to a crystal that really has none."], "values": {"gap_slope_with_pressure_meV_per_GPa": -40.0, "gap_slope_with_log_volume_eV": 1.24, "least_direct_gap_slope_with_log_volume_eV": 1.24, "log_moment_slope_with_log_volume": 0.0, "hydrostatic_bulk_modulus_GPa": 30.9}, "structure": {"cell": {"a": 10.231}, "sites": [["Li", "24d", 0, 0.25, 0.25], ["Co", "4a", 0, 0, 0], ["Cl", "8c", 0.25, 0.25, 0.25], ["Cl", "24e", 0.2402, 0, 0]], "relaxed_in": "r²SCAN+U (U = 2.3 eV on Co)", "starting_structure": "a measured one from the Crystallography Open Database"}, "ground_state": {"method": "r²SCAN+U", "program": "dft", "energy_above_hull_meV_per_atom": 0, "band_gap_eV": 3.32, "magnetic_order": "antiferromagnetic"}, "notes_on_the_results": {"notes": ["With 2% less and more volume (steps of 0.02 in ln V), and the shape and atoms relaxed, in the same magnetic order, the pressure changes by +0.65 and −0.59 GPa, which is a bulk modulus of 30.9 GPa.", "The r²SCAN+U gap changes by −25 meV when squeezed and by +24 meV when stretched, so dE/d ln V is 1.24 eV and dE/dP is −40.0 meV per GPa.", "The gap stays direct, so the least direct gap has nearly the same slope.", "The integral of the spin density's size, which is 0.20 μB per atom, changes by 0.00% when squeezed and by 0.00% when stretched, so d ln m/d ln V is 0.00.", "The remaining notes are on the crystal's structure and ground state.", "The spins lie 7.2 Å or more apart and hardly couple, so they would be paramagnetic at all but the lowest temperatures."]}, "run_times": {"this_property": ["r²SCAN+U relaxation in a fixed cell, 7 runs (30 atoms, 72 k-points, spin-polarised): from 20 s (1 step) to 50 s (3 steps) on 16 vCPUs (AMD EPYC), summing to 4.4 min.", "r²SCAN+U single point with band energies, 3 runs (30 atoms, 72 k-points, bands at 38 k-points, spin-polarised): 31 to 42 s each on 16 vCPUs (AMD EPYC), summing to 1.8 min.", "Together these used 98 vCPU-minutes."]}}